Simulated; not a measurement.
{"formula": "KMnCmWO6", "space_group": "P2_1", "property": "band gap", "method": {"name": "HSE06, without phonons or spin–orbit coupling, but for the values that name the coupling", "program": "dft", "known_error": "We have no test on such magnets, and in our tests on four magnetic dioxides of actinides HSE06 missed the measured gap by 0.3 eV on average."}, "notes": ["Whether the gap is direct is judged in the zone of the magnetic cell, which is twice as large as the crystal's primitive cell and folds its bands.", "Excitations within a partly filled d shell can absorb light far below this gap.", "That is with the moments along c, and is only an estimate, since a magnet's band edges may be other states in the two methods.", "The remaining notes are on the crystal's structure and ground state.", "Nearly all the compounds of Cm from which the hull is built are copies of like elements' compounds, so a missing competing phase is likelier than usual.", "r²SCAN+U can choose the wrong magnetic order, or give one to a crystal that really has none."], "values": {"band_gap_eV": 3.09, "gap_type": "indirect", "least_direct_gap_eV": 3.39, "band_gap_with_spin_orbit_eV": 3.02, "sizes_of_the_largest_moments_within_atomic_spheres_μB": {"Cm": 6.48, "Mn": 4.18}}, "structure": {"cell": {"a": 5.575, "b": 5.656, "c": 8.168, "beta": 90.56}, "sites": [["K", "2a", 0.2457, 0, 0.002], ["Mn", "2a", 0.2537, 0.5261, 0.7548], ["Cm", "2a", 0.2547, 0.0688, 0.5007], ["W", "2a", 0.2378, 0.5171, 0.248], ["O", "2a", 0.0356, 0.2057, 0.7559], ["O", "2a", 0.0621, 0.231, 0.2413], ["O", "2a", 0.1641, 0.4887, 0.4954], ["O", "2a", 0.2903, 0.523, 0.0267], ["O", "2a", 0.4463, 0.7807, 0.3097], ["O", "2a", 0.4828, 0.8146, 0.689]], "relaxed_in": "r²SCAN+U (U = 1.7 eV on Mn and 3 eV on W)", "starting_structure": "a guess, made by putting other elements into another crystal's structure, with its cell estimated from like compounds, by learned potentials and a fit to DFT's volumes"}, "ground_state": {"method": "r²SCAN+U", "program": "dft", "energy_above_hull_meV_per_atom": 0, "band_gap_eV": 2.37, "band_gap_with_spin_orbit_eV": 2.3, "magnetic_order": "antiferromagnetic"}, "notes_on_the_results": {"notes": ["The gap with spin–orbit coupling is HSE06's, less the 0.07 eV that the coupling takes from the gap in r²SCAN+U on this structure."]}, "run_times": {"this_property": ["HSE06 single point with band energies (40 atoms, 18 k-points, bands at 8 k-points, spin-polarised): 19 min on 32 vCPUs (Intel Xeon)."]}}